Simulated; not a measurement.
{"formula": "SrPtSi2", "space_group": "Cmcm", "property": "Bader charges", "method": {"name": "r²SCAN, with Bader's analysis of the density", "program": "our DFT code", "known_error": "In our tests on over 100 crystals, our DFT code's and VASP's mean charges of an element differed by 0.01 e in the median, and by about 0.3 e at most, in perchlorates, where our DFT code's match a calculation with all the electrons."}, "notes": ["Sites are numbered by element in the order of the structure's list, and are given only where an element's atoms differ by 0.05 e or more.", "A Bader charge is not an oxidation state: in a salt it's usually smaller, and in an alloy it also counts how the atoms share the space.", "Our own script averages the atoms' charges, and gives any maximum of the density on a bond between two like atoms of a non-metal or metalloid to those atoms.", "Electrons between the atoms, as in an electride, count as an atom's unless the density has a maximum there.", "The values leave out spin–orbit coupling."], "structure": {"cell": {"a": 4.448, "b": 17.27, "c": 4.167}, "sites": [["Sr", "4c", 0, 0.1055, 0.25], ["Pt", "4c", 0, 0.3196, 0.25], ["Si", "4c", 0, 0.4608, 0.25], ["Si", "4c", 0, 0.752, 0.25]], "relaxed_in": "r²SCAN", "starting_structure": "a calculated one from the Alexandria database"}, "values": {"mean_charges_e": {"Sr": 1.38, "Pt": -1.82, "Si": 0.22}, "charges_of_unlike_sites_e": {"Si1": -0.42, "Si2": 0.86}, "mean_basin_volumes_Å3": {"Sr": 17.6, "Pt": 25.8, "Si": 18.3}}, "ground_state": {"method": "r²SCAN", "program": "our DFT code", "energy_above_hull_meV_per_atom": 13, "magnetic_order": "none"}, "run_times": {"this_property": ["Our DFT code, r²SCAN single point with Bader charges (8 atoms, 512 k-points): 20 s on 4 vCPUs (AMD EPYC)."]}}